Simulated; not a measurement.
{"formula": "Cs2W3O9(TeO3)", "space_group": "P6_3", "property": "the elastic constants, and the bulk, shear and Young's moduli", "method": {"name": "small strains, starting from the crystal as relaxed in AM05", "program": "VASP 6.6.1", "run_in": "AM05", "as_run": ["VASP strained the relaxed crystal, in AM05."], "by_quantity": ["bulk modulus: AM05, Hill's mean"], "in_general": "The cell is strained slightly along each independent direction, its atoms are relaxed, and the elastic constants are read from the stresses, in the ground state's own method and magnetic order. The moduli are Hill's means for a dense polycrystal at 0 K. They say how a perfect crystal gives at first, and nothing of when it yields or breaks. Our DFT code, VASP or ABINIT gives the forces and stresses, and our own scripts fit the constants to them. Outside our DFT code they also relax the atoms, and they correct VASP's stress for its cutoff."}, "notes": ["VASP strained the relaxed crystal, in AM05."], "caution": "Some of these results are doubtful; see the notes after them.", "structure": {"cell": {"a": 7.349, "c": 12.679}, "sites": [["Cs", "2b", "1/3", "2/3", 0], ["Cs", "2b", "1/3", "2/3", 0.3681], ["W", "6c", 0.1487, 0.3374, 0.6693], ["Te", "2a", 0, 0, 0.436], ["O", "6c", 0.0912, 0.5488, 0.6349], ["O", "6c", 0.1207, 0.2461, 0.1763], ["O", "6c", 0.1282, 0.865, 0.5067], ["O", "6c", 0.191, 0.3817, 0.8052]], "relaxed_in": "AM05", "starting_structure": "a measured one from the Crystallography Open Database"}, "values": {"bulk_modulus_in_GPa": 47, "shear_modulus_in_GPa": 24, "Young's_modulus_in_GPa": 62}, "notes_on_the_results": {"notes": ["Elastic constants in GPa (atoms relaxed under strains of about 1%, x along a and y in the plane of a and b): C₁₁ = 150, C₁₂ = 57.8, C₁₃ = 22.6, C₃₃ = 36.7, C₄₄ = 12.2.", "A polycrystal, by Hill's mean: bulk modulus 47.4 GPa, shear modulus 24.3 GPa, Young's modulus 62.3 GPa, Poisson's ratio 0.28. The crystal is so anisotropic that the mean is only a rough guide, since Reuss's and Voigt's bounds put the bulk modulus between 34.6 and 60.2 GPa and the shear modulus between 19.1 and 29.6 GPa."]}, "run_times": {"this_calculation": ["The learned potential PET-OMat, finite-difference Hessian to precondition DFT's relaxation, 5 runs (36 atoms): 10 to 20 s each on 4 vCPUs (Intel Xeon), summing to 71 s.", "VASP, AM05 relaxation in a fixed cell for the elastic constants, 5 runs (36 atoms, 48 k-points): from 5.7 min (2 steps) to 1.8 h (12 steps) on 32 vCPUs, summing to 3.5 h.", "Together these used 112 vCPU-hours."]}}